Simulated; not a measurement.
{"formula": "Rh3Ga", "space_group": "Imm2", "property": "plasma frequency and Fermi velocity", "method": {"name": "r²SCAN", "program": "The DFT code and BoltzTraP2 26.3.1", "known_error": "In our tests on 28 metals, its plasma frequencies missed the measured ones by 13% in the median and were mostly too high, most of all in the magnets Fe and FeSn, at 1.7 and 2.6 times the measured."}, "notes": ["BoltzTraP2 interpolated the bands from 578 irreducible k-points. The sums over the Fermi surface are at 300 K, without spin–orbit coupling. The plasma frequency is Drude's, unscreened. All electrons are taken to have one mean free path λ, which isn't calculated. Correlations that make electrons heavier are left out."], "structure": {"cell": {"a": 2.754, "b": 8.584, "c": 4.655}, "sites": [["Rh", "2a", 0, 0, 0], ["Rh", "4d", 0, 0.244, 0.3436], ["Ga", "2b", 0, 0.5, 0.0067]], "relaxed_in": "r²SCAN", "starting_structure": "a calculated one from the Alexandria database"}, "values": {"plasma_frequency_eV": 4.7, "rms_fermi_velocity_1e5_m_per_s": 3.46, "resistivity_times_mean_free_path_1e-16_ohm_m2": 8.66, "lowest_plasma_frequency_eV": 3.85, "highest_plasma_frequency_eV": 5.82, "resistivity_times_mean_free_path_along_best_axis_1e-16_ohm_m2": 6.12, "resistivity_times_mean_free_path_along_worst_axis_1e-16_ohm_m2": 11.5}, "ground_state": {"method": "r²SCAN", "program": "dft", "energy_above_hull_meV_per_atom": 68, "magnetic_order": "none"}, "notes_on_the_results": {"notes": ["The plasma frequency is 5.82 eV along a, 4.20 along c and 3.85 along b, with a root mean square of 4.70. On their own k-mesh, these sums have 0.97 states per eV and atom at the Fermi level.", "The resistivity times λ is 6.12 × 10⁻¹⁶ Ω m² along a, 10.5 along b and 11.5 along c, with a harmonic mean of 8.66.", "The remaining notes are on the crystal's structure and ground state.", "Another structure of this formula, one from the Materials Project in space group I4/mmm, lies 53 meV per atom below the crystal."]}, "run_times": {"this_property": ["r²SCAN single point with band energies, 3 runs (4 atoms, 960 k-points): from 11 s (bands at 320 k-points) to 25 s (bands at 221 k-points) on 4 vCPUs, summing to 49 s.", "BoltzTraP2, band interpolation and Boltzmann transport, 2 runs (4 atoms, 6 bands): 6 s (221 irreducible k-points) and 6 s (578 irreducible k-points) on 4 vCPUs (AMD EPYC).", "Together these used 4.1 vCPU-minutes."]}}